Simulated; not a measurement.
{"property": "capture of carriers at a defect's level", "host": "α-Al₂O₃", "formula": "Al2O3", "space_group": "R-3c", "defect": "W on a site of Al", "symbol": "W_Al", "level": "(+3/+2)", "series": ["Capture at the levels of W_Al in α-Al₂O₃", "Capture at the (+3/+2) level of W_Al in α-Al₂O₃, alone and with a neighbouring defect", "Capture at the (+3/+2) level of defects on a site of Al in α-Al₂O₃", "Capture at the (+3/+2) level of W on a cation's site, in several hosts"], "method": "Every value is calculated by DFT, and not measured, in our plane-wave PAW DFT code. Each is under its method's name: the screened hybrid HSE06; DD-r²SCAN, which is r²SCAN with a share of 1/ε∞ = 0.322 of unscreened exact exchange; the middle-range hybrid HISS; or plain r²SCAN, whose gap is too narrow. The cell has 190 sites, on r²SCAN's lattice, with one mean-value k-point and smooth cutoffs centred on 510 eV (HSE06 and HISS) and 540 eV (DD-r²SCAN and r²SCAN). Each charge's start came from a search of many sites, shapes and spins in r²SCAN and HSE06. HSE06 relaxed those starts. To find two states that a downhill path joins, one charge's structure is then given the other charge and relaxed. Each method relaxed both states at those spins, and followed each along the line through the minima, with closed shells kept unpolarised. Lower electronic states were searched for at both minima's structures, and not at the other points. The points take a looser SCF tolerance than the default, which moved a test's energy by under 0.2 meV. Where the carrier leaves its orbital on the defect, the difference of the two curves is extended as a straight line. Levels have Kumagai and Oba's correction (Phys. Rev. B 89, 195205), and count from that method's own band edges. The ions beyond the cell are added, as a second vibration that a point charge displaces, to the relaxation energies, Huang–Rhys factors, light, barriers and cross-sections. Cross-sections follow Alkauskas, Yan and Van de Walle (Phys. Rev. B 90, 075202), on each method's anharmonic curves. All take HSE06's electron–phonon coupling with the bands within 26 meV of the edge, uncorrected for the cell's charge, and a point charge's Sommerfeld factor at HSE06's harmonic mean mass. That analysis is by our own code. There is no spin–orbit coupling, dispersion term, vibrational entropy or narrowing of the gap by vibrations.", "lab_check": {"result": "This kind missed most of the marks that were set before it was compared with measurements. Only its levels passed. The figures are HSE06's, mostly for Si, Ge and GaN, and no gate oxide or silicon nitride was checked.", "levels": "Passed in HSE06 and DD-r²SCAN, and missed in the other two. 55 of 57 were found, and missed by 0.13 eV on average (10% of the gap), and by up to 0.67. DD-r²SCAN's missed by 0.13, HISS's by 0.18 and r²SCAN's by 0.28. Differences within a host missed by 0.14 eV, which is 90% of their mean size, though those over 0.2 eV had the right sign in 93% of pairs. The only three in oxides (Ga₂O₃ and ZnO) were all about 0.4 eV too shallow (34 to 71% of their depth). HSE06's gaps of GaN and AlN are 8% too narrow, and the other hybrids' 5 to 16% too wide. Oxides' gaps may be further off.", "relaxation_energies": "Missed. 20 were too large by 0.17 eV on average (53% of the measured mean), as an offset and not a factor, and the other hybrids' were larger still. In GaN about 0.07 eV of that comes from how the measured ones are defined. Changes within a host were good to 28%, and those over 0.1 eV had the right sign in 96% of pairs. Ten phonon energies were 37% too low, largely as they leave out the ions beyond the cell.", "light": "Missed. All 16 energies were too low, by 0.45 eV on average (17%; DD-r²SCAN's missed by 12% and HISS's by 11%) and by up to 1.3 in ZnO, though changes over 0.2 eV within a host all had the right sign. Ten widths in GaN were within 11% on average, but their order was unreliable.", "cross_sections": "Missed badly. 30 of 44 got a value. The 16 that release under three times their relaxation energy were off by a median factor of 10, and by up to 10⁵. The other 14 were off by a median factor of about 6,000, and by up to 10¹⁰ or more, nearly all too low, as were all 7 at attractive centres.", "barriers": "Missed. The cross-sections' own had a value for only 11, which missed by 0.02 eV on average, or as much as their size. Of the 16 classical barriers on the curves, 8 were under 0.1 eV, and the rest were 0.12 to 2.3 eV. So a high barrier or a small cross-section here doesn't show that the real capture is slow."}, "known_error": "A random sample, of 69 levels of 25 defects, was repeated in HSE06 in a cell about twice as large, at one k-point. In gaps over 2 eV the levels moved by 0.3% of the gap on average, the relaxation energies by 1.5% of their mean and the barriers by 5% of theirs. In narrower gaps those were 1.3%, 7% and 27%, the last mostly in a few cases. Cross-sections typically moved under twofold, but at worst by over 10⁵ (in Ge). By the later, fuller set of those repeats, about one in nine distances between the minima, and one in seven Huang–Rhys factors, moved by 10% or more. Searching 26 crossings in all coordinates changed their barriers by about 20% of their mean, and lowered 5 by over 0.1 eV. In a small cell, VASP's HSE06 repeated 172 sums of the two relaxation energies to 0.3% of their mean in the wider gaps, and to 0.5% in the narrower. In one more it ended in another electronic state, and was 55% higher. A barrier that rests on an extended curve is rough. Searching 47 defects again, with three times the random moves, found a state that was over 0.1 eV lower at 5 of their 154 stable charges (3%), all in oxides.", "definitions": "Q is the mass-weighted distance along the straight line from the higher charge's minimum (x = 0) to the lower's (x = 1). A charge's relaxation energy is its energy at the other's structure above its own minimum. Its phonon energy is from the cell's curvature along Q about that minimum, and its Huang–Rhys factor counts the phonons in its relaxation. A barrier on the curves is the least classical energy at which the two states meet, with the carrier at its band's edge. Tunnelling or a crossing off the line can make a real activation energy far lower, and a repulsive centre's field adds to it. Marcus's is (released − λ)²/4λ, for the mean relaxation energy λ, where the two are within twofold. A capture is inverted if it releases more than the final charge's relaxation energy. Light's energies are vertical ones, between the level and that band's edge. They're given where they lie in the gap and both charges keep the carrier on the defect, and don't show that it glows. A width is at half height, for a Gaussian. It takes one vibration along the line for all those in the cell, and so is narrower than they would give wherever soft and stiff ones both take part. A cross-section is for direct capture by many phonons alone, into one final structure, and is the coefficient over √(3kT/m), with the density-of-states mass. It leaves out capture through excited or hydrogen-like states, other vibrations, Auger capture and light, so a real one can be far larger. The carrier is taken to be in its band, though many oxides trap holes by themselves. A host's atom between the sites, with an empty site beside it, has sometimes just swung aside by about 1 Å, with its bonds whole. A small v is a vacancy.", "notes_with_values_in_HSE06_unless_they_name_another_method": ["Some of these results are doubtful; see the notes after them."], "band_gap_eV": {"HSE06": 8.11, "DD-r²SCAN": 10.15, "HISS": 9.45, "r²SCAN": 7.15}, "level_above_valence_band_eV": {"HSE06": 2.31, "DD-r²SCAN": 3.09, "HISS": 2.68, "r²SCAN": 1.69}, "distance_between_the_minima_u½Å": {"HSE06": 1.21, "DD-r²SCAN": 1.25, "HISS": 1.23, "r²SCAN": 1.18}, "longest_move_of_an_atom_Å": {"HSE06": 0.11, "DD-r²SCAN": 0.12, "HISS": 0.11, "r²SCAN": 0.11}, "part_of_each_relaxation_energy_from_ions_beyond_the_cell_eV": 0.39, "states": [{"charge": 3, "net_spin_μB": 0, "structure_in_HSE06": "One W lies on a 6-fold site of Al, with 6 O at 1.83 to 1.97 Å.", "relaxation_energy_eV": {"HSE06": 1.22, "DD-r²SCAN": 1.31, "HISS": 1.3, "r²SCAN": 1.15}, "phonon_energy_meV": {"HSE06": 70, "DD-r²SCAN": 72, "HISS": 73, "r²SCAN": 69}, "Huang_Rhys_factor": {"HSE06": 15.0, "DD-r²SCAN": 16.0, "HISS": 16.0, "r²SCAN": 15.0}}, {"charge": 2, "net_spin_μB": 1, "structure_in_HSE06": "One W lies on a 6-fold site of Al, with 6 O at 1.84 to 2.02 Å.", "relaxation_energy_eV": {"HSE06": 1.23, "DD-r²SCAN": 1.33, "HISS": 1.33, "r²SCAN": 1.16}, "phonon_energy_meV": {"HSE06": 69, "DD-r²SCAN": 71, "HISS": 72, "r²SCAN": 68}, "Huang_Rhys_factor": {"HSE06": 16.0, "DD-r²SCAN": 17.0, "HISS": 17.0, "r²SCAN": 15.0}}], "electron_capture": {"reaction": "W_Al(+3) + e⁻ → W_Al(+2)", "centre": "attractive", "energy_released_eV": {"HSE06": 5.8, "DD-r²SCAN": 7.06, "HISS": 6.76, "r²SCAN": 5.46}, "barrier_rests_on_an_extended_curve_in": "HSE06, DD-r²SCAN, HISS and r²SCAN", "barrier_on_the_curves_eV": {"HSE06": "over 2.5", "DD-r²SCAN": "over 2.5", "HISS": "over 2.5", "r²SCAN": "over 2.5"}, "Marcus's_barrier_eV": {"HSE06": "over 2.5", "DD-r²SCAN": "over 2.5", "HISS": "over 2.5", "r²SCAN": "over 2.5"}, "emitted_light_eV": {"HSE06": 4.57, "DD-r²SCAN": 5.74, "HISS": 5.43, "r²SCAN": 4.3}, "its_width_at_0_K_eV": {"r²SCAN": 0.71}, "absorbed_light_that_frees_the_carrier_eV": {"HSE06": 7.02, "DD-r²SCAN": 8.37, "HISS": 8.07, "r²SCAN": 6.61}, "doubts_on_the_cross_section": "In HSE06 the capture releases over three times its relaxation energy, where one vibration gives far too little, and other routes usually take over. An attractive centre often captures much faster through its hydrogen-like states.", "direct_multiphonon_cross_section_at_300_K_cm²": {"HSE06": "under 1e-24", "DD-r²SCAN": "under 1e-24", "HISS": "under 1e-24", "r²SCAN": "under 1e-24"}, "in_HSE06": {"coupling_eV_per_u½Å": 0.007, "coupling_taken_at": "W_Al(+2)", "Sommerfeld_factor_at_300_K": 30.0}}, "hole_capture": {"reaction": "W_Al(+2) + h⁺ → W_Al(+3)", "centre": "repulsive", "energy_released_eV": {"HSE06": 2.31, "DD-r²SCAN": 3.09, "HISS": 2.68, "r²SCAN": 1.69}, "barrier_on_the_curves_eV": {"r²SCAN": 0.07}, "Marcus's_barrier_eV": {"HSE06": 0.24, "DD-r²SCAN": 0.59, "HISS": 0.35, "r²SCAN": 0.06}, "emitted_light_eV": {"HSE06": 1.1, "DD-r²SCAN": 1.78, "HISS": 1.38, "r²SCAN": 0.54}, "its_width_at_0_K_eV": {"HSE06": 0.73, "DD-r²SCAN": 0.75, "HISS": 0.76}, "absorbed_light_that_frees_the_carrier_eV": {"HSE06": 3.54, "DD-r²SCAN": 4.41, "HISS": 4.01, "r²SCAN": 2.85}, "doubts_on_the_cross_section": "A point charge overstates the repulsion of so heavy or weakly screened a carrier.", "direct_multiphonon_cross_section_at_300_K_cm²": {"HSE06": 1.1e-24, "DD-r²SCAN": "under 1e-24", "HISS": "under 1e-24", "r²SCAN": 1.2e-23}, "in_HSE06": {"coupling_eV_per_u½Å": 0.007, "coupling_taken_at": "W_Al(+2)", "Sommerfeld_factor_at_300_K": 5.9e-06, "coefficient_at_300_K_cm³_per_s": 8.8e-18, "cross_section_cm²": {"150 K": "under 1e-24", "450 K": 1e-23}}}, "agreement_between_methods": {"the_level_lies": {"in the gap's lower half": "HSE06, DD-r²SCAN, HISS and r²SCAN"}, "the_lower_barrier_on_the_curves_is": {"the hole's": "HSE06, DD-r²SCAN, HISS and r²SCAN"}, "the_electron's_capture_is": {"inverted": "HSE06, DD-r²SCAN, HISS and r²SCAN"}, "the_hole's_capture_is": {"inverted": "HSE06, DD-r²SCAN, HISS and r²SCAN"}, "range_of_λ_among_the_hybrids_as_percent_of_its_mean": 7}, "atoms_in_HSE06": {"orbital_that_takes_the_carrier": "By Löwdin's projections at x = 0.5 and one k-point, which can make like atoms differ, it has 69% on W1 (mostly d), 8% on O3 (mostly p) and 7% on O1 (mostly p), and 0% on the half of the atoms that is furthest from the defect.", "bonds_and_near_distances_that_change_most_Å_from_+3_to_+2": ["O3–Al3 2.134 → 1.988", "O3–W1 1.829 → 1.943", "O1–Al4 2.134 → 2.024", "Al1–O3 2.155 → 2.053", "O1–Al2 2.155 → 2.057", "O1–W1 1.829 → 1.923"], "columns": "atom | place at x = 0, in Å from the defect's middle | move to x = 1, in Å | moments at x = 0 and 1, in μB | Bader charges likewise", "nearest_atoms": ["W1 | 0.00 0.00 0.00 | 0.03 0.01 0.01 | 0.00 0.73 | 3.27 2.90", "O1 | -0.78 1.42 0.86 | -0.02 0.10 0.01 | 0.00 0.06 | -1.37 -1.49", "O2 | 1.61 -0.04 0.86 | 0.02 -0.02 0.04 | 0.00 0.00 | -1.37 -1.42", "O3 | -0.84 -1.38 0.86 | -0.09 -0.04 0.04 | 0.00 0.06 | -1.37 -1.51", "O4 | -1.47 -0.04 -1.31 | 0.01 0.01 0.00 | 0.00 0.00 | -1.52 -1.55", "O5 | 0.70 1.29 -1.31 | 0.00 0.03 -0.02 | 0.00 0.03 | -1.52 -1.54", "O6 | 0.77 -1.26 -1.31 | 0.00 -0.03 -0.03 | 0.00 0.04 | -1.52 -1.56", "Al1 | -2.52 -1.44 -0.49 | 0.04 0.00 0.03 | 0.00 0.00 | 2.59 2.59", "Al2 | 0.02 2.90 -0.49 | -0.02 -0.03 0.02 | 0.00 0.01 | 2.59 2.59", "Al3 | -2.45 -1.40 2.26 | 0.04 0.01 -0.03 | 0.00 0.01 | 2.59 2.59", "Al4 | 0.01 2.82 2.26 | -0.02 -0.02 -0.03 | 0.00 0.00 | 2.59 2.59"]}, "curves_in_HSE06": {"columns": "x | Q in u½Å | the cell's energy in eV above its own minimum, of W_Al(+3) | of W_Al(+2). Brackets mark a point that the curve leaves out, as one charge's electrons are changing their state there or before it, and a dash one that wasn't obtained.", "points": ["-1.64 | -1.99 | 2.615 | –", "-1.23 | -1.49 | 1.412 | –", "-0.82 | -0.99 | 0.610 | –", "-0.41 | -0.49 | 0.147 | (1.581)", "0.00 | 0.00 | 0.000 | (0.836)", "0.25 | 0.30 | 0.053 | 0.476", "0.50 | 0.61 | 0.210 | 0.212", "0.75 | 0.91 | 0.468 | 0.053", "1.00 | 1.21 | 0.822 | 0.000", "1.41 | 1.70 | 1.596 | 0.139", "1.84 | 2.23 | 2.695 | 0.600", "2.29 | 2.77 | 4.085 | 1.402", "2.75 | 3.33 | 5.803 | 2.605"]}, "host_crystal": {"primitive_cell_Å": ["-4.7596 0.0000 0.0000", "2.3798 -4.1219 0.0000", "-2.3798 1.3740 4.3321"], "supercell_matrix": [[-2, -3, -1], [0, 2, -1], [3, 0, -1]], "nearest_image_Å": 12.7, "means_over_directions_in_r²SCAN": {"optical_permittivity": 3.1, "static_permittivity": 10.1, "mean_longitudinal_optical_phonon_meV": 108}, "masses_of_one_band_and_valley_in_HSE06": {"electron": {"density_of_states": 0.38, "harmonic_mean": 0.38}, "hole": {"density_of_states": 2.1, "harmonic_mean": 0.9}}}, "notes_on_the_results": {"notes_with_values_in_HSE06_unless_they_name_another_method": ["In HSE06, DD-r²SCAN and HISS the carrier changes its orbital on the defect between the minima. The curves keep to one orbital, so barriers beyond that change are less sure."]}, "run_times": ["HSE06 relaxation and search for lower electronic states in our DFT code, 3 runs (190 atoms): 19 to 46 s each on one H100.", "HSE06 in our DFT code: both charges' relaxations, the points of both curves, and the searches for lower electronic states (190 atoms): 192 s on one H100.", "HSE06 relaxation of the perfect supercell, and band edges in the primitive cell, in our DFT code (190 atoms): 22 s on one H200.", "HSE06 electron–phonon couplings with the band edges in our DFT code (190 atoms): 117 s on one H100.", "DD-r²SCAN in our DFT code: both charges' relaxations, the points of both curves, and the searches for lower electronic states (190 atoms): 257 s on one H100.", "DD-r²SCAN relaxation of the perfect supercell, and band edges in the primitive cell, in our DFT code (190 atoms): 14 s on one H200.", "HISS in our DFT code: both charges' relaxations, the points of both curves, and the searches for lower electronic states (190 atoms): 320 s on one H100.", "HISS relaxation of the perfect supercell, and band edges in the primitive cell, in our DFT code (190 atoms): 28 s on one H200.", "r²SCAN in our DFT code: both charges' relaxations, the points of both curves, and the searches for lower electronic states (190 atoms): 761 s on 32 vCPUs (Intel Xeon 6975P-C).", "r²SCAN relaxation of the perfect supercell, and band edges in the primitive cell, in our DFT code (190 atoms): 12 s on 32 vCPUs (AMD EPYC)."]}